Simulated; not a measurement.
{"material": "amorphous Sn₆₃Ge₂₇Zn₁₀ oxide", "nominal_atomic_percent": {"Ge": 9.31, "O": 65.52, "Sn": 21.72, "Zn": 3.45}, "how_its_cells_were_made": "The learned potential PET-MAD-S 1.6 cooled 6 melts of about 100 atoms (starting temperature 3300 to 3800 K) at 73 to 84 K/ps, with its pressure corrected to DFT's, to 45% of their starting temperature, and then to 300 K in a few ps. VASP, in r²SCAN+rVV10 without spin, then relaxed each glass's atoms and volume at 0 K. Springs kept the hot anions from pairing. So fast a quench leaves more disorder than a real glass has, and the composition may really crystallise or unmix.", "cell": "Number 2 of 6. One cell's values scatter about the glass's.", "atoms_in_the_cell": {"Ge": 10, "O": 67, "Sn": 22, "Zn": 3}, "structure": {"method": "A learned potential's quench, last relaxed in r²SCAN+rVV10 by our DFT code.", "cubic_cell_side_angstrom": 10.887, "positions_angstrom": {"Ge": [[8.58, 1.84, 0.92], [2.68, 5.63, 2.08], [10.44, 8.16, 0.47], [0.91, 6.71, 4.31], [7.81, 9.61, 10.59], [3.42, 3.12, 8.13], [5.7, 4.58, 9.16], [8.29, 6.76, 8.02], [3.14, 2.51, 2.75], [3.07, 10.42, 9.66]], "O": [[6.72, 3.57, 8.07], [7.47, 4.21, 4.38], [3.91, 7.5, 6.74], [4.76, 7.49, 9.97], [2.53, 7.75, 4.38], [1.9, 7.12, 1.44], [6.17, 0.12, 6.52], [2.23, 5.82, 9.26], [5.47, 8.93, 4.6], [5.73, 2.86, 5.51], [4.29, 9.93, 8.4], [3.46, 4.4, 6.97], [1.88, 2.74, 8.88], [0.71, 7.93, 10.03], [3.91, 5.81, 0.73], [7.93, 1.14, 8.14], [5.62, 0.74, 3.85], [5.26, 10.47, 1.28], [2.89, 10.79, 5.45], [6.01, 6.31, 5.08], [10.23, 1.9, 1.57], [7.1, 8.55, 0.89], [2.24, 3.76, 1.9], [6.21, 1.73, 9.98], [10.03, 5.5, 4.68], [1.57, 5.56, 5.48], [9.68, 2.8, 6.93], [7.8, 6.84, 9.71], [2.86, 9.23, 10.85], [10.24, 10.68, 7.39], [8.19, 7.64, 3.76], [8.5, 1.56, 4.84], [7.23, 5.89, 1.8], [0.61, 4.85, 7.55], [10.39, 2.33, 9.44], [8.58, 9.51, 5.56], [1.55, 8.1, 7.36], [8.42, 0.31, 0.13], [8.04, 10.28, 2.88], [8.3, 3.18, 10.71], [7.16, 2.03, 1.93], [9.45, 9.06, 10.08], [9.16, 4.37, 2.12], [2.04, 1.12, 2.57], [6.38, 5.01, 10.68], [10.85, 10.86, 3.96], [4.68, 2.73, 2.02], [9.42, 4.88, 9.25], [9.79, 7.5, 7.6], [7.07, 7.97, 7.32], [1.46, 10.61, 8.85], [10.59, 9.32, 1.78], [0.34, 4.61, 0.41], [5.56, 5.82, 7.92], [4.28, 3.67, 9.55], [0.4, 2.96, 4.09], [3.56, 1.04, 10.35], [1.23, 2.08, 6.36], [5.08, 7.86, 2.34], [3.79, 5.46, 3.43], [8.15, 5.46, 6.84], [9.65, 6.78, 1.09], [6.69, 9.72, 9.25], [0.02, 8.13, 4.57], [3.2, 2.35, 4.5], [4.21, 1.64, 7.53], [1.0, 5.56, 2.97]], "Sn": [[5.91, 0.55, 8.46], [5.3, 8.01, 8.16], [8.38, 0.37, 6.36], [6.18, 9.62, 2.78], [8.61, 3.02, 8.65], [10.85, 4.03, 5.81], [2.33, 6.12, 7.25], [6.96, 2.29, 3.91], [1.42, 1.13, 4.61], [0.56, 4.28, 9.44], [8.53, 5.32, 0.22], [0.15, 3.77, 2.22], [5.17, 1.4, 0.68], [4.58, 1.09, 5.54], [9.52, 9.27, 3.74], [6.41, 4.7, 6.18], [0.0, 8.93, 8.34], [4.45, 7.18, 4.18], [0.49, 1.35, 8.04], [2.72, 7.27, 10.57], [8.41, 5.71, 3.46], [5.78, 6.81, 0.77]], "Zn": [[7.14, 8.13, 5.39], [2.61, 8.97, 5.97], [0.32, 0.25, 1.98]]}}, "density": {"method": "The volume that VASP's r²SCAN+rVV10 gave after the learned potential's quench.", "known_error": "It was 4% from the measured density (root mean square) in 45 oxide glasses and dense films.", "g_per_cm3": 5.93}, "thermal_conductivity": {"method": "Calculated by the harmonic theory of Allen and Feldman, in r²SCAN+rVV10 without spin, by our plane-wave PAW DFT code. That relaxed the cell's atoms again at its volume, to 0.003 eV/Å, and found its force constants by perturbation theory, at 500 eV and Γ. They were interpolated to 4×4×4 wavevectors, with the long-ranged forces of the Born charges. A mode's diffusivity sums its couplings to the others by the heat flux, and we gave that sum's delta function a Gaussian's standard deviation of 1.1 meV, which is four spacings of the lower half of the modes. The modes have Bose–Einstein statistics, and the structure is frozen at every temperature. Anharmonicity, the long free paths of sound waves, any electrons' heat and a film's interfaces are left out.", "known_error": "It usually reads low, and it failed its check on films. For about 55 bulk oxide glasses at room temperature, it gave a median 0.8 of the measured value, and 0.65 to 1.1 for eight in ten. About a quarter of those were measured as diffusivities, which we multiplied by our own heat capacities. For 19 oxide and nitride films the median was 0.8 too, but that range was 0.5 to 1.6, and it predicted the changes between one laboratory's films no better than assuming none. In–Zn and In–Ga–Zn oxides read 0.45 to 0.75, and no oxide of Hf or Zr could be checked. Other temperatures are nearly unchecked, and the cold values can be much lower still, as Si₃N₄'s was at 100 K.", "at_300_k_w_per_m_k": 0.733, "along_x_y_and_z_at_300_k_w_per_m_k": [0.745, 0.756, 0.699], "by_temperature_w_per_m_k": {"100 K": 0.413, "150 K": 0.545, "200 K": 0.632, "250 K": 0.692, "300 K": 0.733, "400 K": 0.784, "500 K": 0.813, "600 K": 0.83}}, "dielectric_response": {"method": "Perturbation theory in r²SCAN+rVV10 by our DFT code, on a shifted 2×2×2 mesh, with the ions' part from the harmonic modes at Γ. One soft mode can dominate that part in a cell.", "known_error": "These weren't themselves checked against measurements. In 356 oxide cells both constants were a median 2% above those of a method in VASP, whose static constant erred by about 25% against measured oxides. That one was 1.6 to 1.8 times too high for five of nine films with much La or Zr, and only 0.4 to 0.6 of the four highest measured constants, those of Nb₂O₅, SrTa₂O₆, LaLuO₃ and a bismuth borate.", "electronic_dielectric_constant": 4.04, "static_dielectric_constant": 16.0, "mean_born_charges_e": {"Ge": 3.54, "O": -1.98, "Sn": 4.13, "Zn": 2.2}}, "run_times": ["r²SCAN+rVV10 relaxation, perturbation theory with a field and Allen–Feldman sums in our DFT code (102 atoms): 724 s on 16 vCPUs (AMD EPYC)."]}